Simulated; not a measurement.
{"formula": "BaGd2NiO5", "space_group": "Immm", "property": "effective masses", "method": {"name": "r²SCAN+U without spin–orbit coupling or phonons, as the bare bands' conductivity masses, averaged over each edge's carriers at 300 K", "program": "The DFT code and BoltzTraP2 26.3.1", "known_error": "We have no test on magnets, whose masses depend strongly on the functional and the U."}, "notes": ["A carrier's mass is the harmonic mean over directions.", "The distance to the next band is the least at one k-point, among the states within 0.1 eV of the edge.", "The masses are averaged over magnetic domains.", "Spin–orbit coupling on its heavy atoms can change the masses markedly.", "The moments are held in their order, which a real crystal may have lost at 300 K. Another order, even of nearly the same energy, can halve or double a heavy mass.", "These masses can depend strongly on the U, and with the same U two codes differed by a quarter in one of our tests. Real carriers in such a crystal may hop as small polarons, which are left out.", "The remaining notes are on the crystal's structure and ground state.", "In our tests on oxides, the gap in r²SCAN with a U missed measured ones by 0.5 eV on average, and was about as often too wide as too narrow.", "r²SCAN+U can choose the wrong magnetic order, or give one to a crystal that really has none."], "values": {"electron_mass_mₑ": 0.86, "electron_masses_by_direction_mₑ": {"along c": 0.61, "along b": 1.0, "along a": 1.2}, "electron_density_of_states_mass_mₑ": 0.86, "effective_density_of_conduction_states_at_300_K_per_cm3": 2e+19, "distance_to_the_next_conduction_band_of_its_spin_eV": 0.72, "hole_mass_mₑ": 1.7, "hole_masses_by_direction_mₑ": {"along a": 0.75, "along c": 3.3, "along b": 8.3}, "hole_density_of_states_mass_mₑ": 2.7, "effective_density_of_valence_states_at_300_K_per_cm3": 1.1e+20, "distance_to_the_next_valence_band_of_its_spin_eV": 0.3}, "structure": {"cell": {"a": 3.799, "b": 5.823, "c": 11.474}, "sites": [["Ba", "2a", 0, 0, 0], ["Gd", "4j", 0.5, 0, 0.2969], ["Ni", "2c", 0.5, 0.5, 0], ["O", "2d", 0.5, 0, 0.5], ["O", "8l", 0, 0.2408, 0.3527]], "relaxed_in": "r²SCAN+U (U = 2.4 eV on Ni)", "starting_structure": "a measured one from the Crystallography Open Database"}, "ground_state": {"method": "r²SCAN+U", "program": "dft", "energy_above_hull_meV_per_atom": 0, "magnetic_order": "antiferromagnetic"}, "notes_on_the_results": {"notes": ["The magnetic cell is twice as large as the crystal's primitive cell. That folds the bands, so the next band can be the same one, brought from another wavevector."]}, "run_times": {"this_property": ["r²SCAN+U single point with band energies, 5 runs (18 atoms, 200 k-points, spin-polarised): from 26 s (bands at 72 k-points) to 65 s (bands at 320 k-points) on 16 vCPUs, summing to 4.2 min.", "BoltzTraP2, band interpolation and Boltzmann transport (18 atoms, 8 bands, 574 irreducible k-points): 9 s on 4 vCPUs (Intel Xeon).", "Together these used 68 vCPU-minutes."]}}